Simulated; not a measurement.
{"formula": "Y3Co4Ge13", "space_group": "Pm-3n", "property": "Bader charges", "method": {"name": "r²SCAN, with Bader's analysis of the density", "program": "our DFT code", "known_error": "In our tests on over 100 crystals, our DFT code's and VASP's mean charges of an element differed by 0.01 e in the median, and by about 0.3 e at most, in perchlorates, where our DFT code's match a calculation with all the electrons."}, "notes": ["Sites are numbered by element in the order of the structure's list, and are given only where an element's atoms differ by 0.05 e or more.", "A Bader charge is not an oxidation state: in a salt it's usually smaller, and in an alloy it also counts how the atoms share the space.", "Our own script averages the atoms' charges, and gives any maximum of the density on a bond between two like atoms of a non-metal or metalloid to those atoms.", "Electrons between the atoms, as in an electride, count as an atom's unless the density has a maximum there.", "The remaining notes are on the crystal's structure and ground state.", "r²SCAN puts the magnetic metals Cr, Fe and Co too low in energy beside many of their compounds, so one that has been made can seem unstable, most of all where that element is among its competing phases."], "structure": {"cell": {"a": 8.728}, "sites": [["Y", "6c", 0.25, 0, 0.5], ["Co", "8e", 0.25, 0.25, 0.25], ["Ge", "2a", 0, 0, 0], ["Ge", "24k", 0, 0.1532, 0.3025]], "relaxed_in": "r²SCAN", "starting_structure": "a calculated one from the Materials Project"}, "values": {"mean_charges_e": {"Y": 1.68, "Co": -0.44, "Ge": -0.25}, "charges_of_unlike_sites_e": {"Ge1": -0.2, "Ge2": -0.26}, "mean_basin_volumes_Å3": {"Y": 14.4, "Co": 13.0, "Ge": 18.3}}, "ground_state": {"method": "r²SCAN", "program": "our DFT code", "energy_above_hull_meV_per_atom": 74, "magnetic_order": "none"}, "run_times": {"this_property": ["Our DFT code, r²SCAN single point with Bader charges (40 atoms, 128 k-points): 58 s on 16 vCPUs (AMD EPYC)."]}}